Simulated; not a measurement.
{"formula": "Ru2TaIn", "space_group": "P4/mmm", "property": "orbital make-up of the electronic states", "method": {"name": "r²SCAN, with Löwdin's projections of the states", "program": "our DFT code", "known_error": "In our tests on 61 crystals, our DFT code and VASP agreed within 0.05 eV on a centre and 1 point on a share nine times in ten, but another choice of orbitals often changes a share by 10 to 60% of itself, and typically moves a centre by 0.1 eV, or by 0.3 for an early metal's d and 0.7 for a metal's p."}, "notes": ["Our DFT code projects the states on free atoms' orbitals, made orthogonal by Löwdin's method, and our own script averages over energy, so counts and shares are approximate.", "A shell's centre is the mean energy of the middle 80% of its filled states, over all its element's atoms, and its marks are the means around their 10% and 90% points. Its count includes its share of the bonds, so a formally empty shell has one too.", "Energies are from the Fermi level, and states are counted down to −12 eV, or −17 for Ta 5d, In 5s and In 5p. A shell may have gaps between its marks, so its centre is a mean and needn't be a level. Weight in a distant band can pull a mark far out, and the centre too.", "Densities of states are of both spins, and are converged to about 5%, except beside narrow peaks and in dips. Those at the Fermi level are averaged over about 0.1 eV, so beside a steep edge they take in its tail.", "The rest of the states lies in shells that aren't named, such as most elements' outer s, or in no orbital, as between the atoms. Most metals' empty p shells aren't projected on, so their neighbours' counts and shares take in part of that weight.", "These states are calculated without spin–orbit coupling, which would split In 5p and Ta 5d."], "values": {"filled_shells": {"Ru 4d": {"electrons_per_atom": 7.4, "centre_eV": -2.85, "lower_mark_eV": -4.9, "upper_mark_eV": -1.1}, "Ta 5d": {"electrons_per_atom": 3.7, "centre_eV": -3.54, "lower_mark_eV": -5.6, "upper_mark_eV": -1.5}, "In 5s": {"electrons_per_atom": 0.9, "centre_eV": -7.44, "lower_mark_eV": -9.0, "upper_mark_eV": -4.5}, "In 5p": {"electrons_per_atom": 2.2, "centre_eV": -4.01, "lower_mark_eV": -6.9, "upper_mark_eV": -1.6}}, "states_at_the_fermi_level_per_eV_per_atom": 0.09, "mean_states_per_eV_per_atom_in_ranges_from_the_fermi_level": {"−1.5 to 0 eV": 0.59, "−0.3 to 0 eV": 0.12, "0 to 0.3 eV": 0.12, "0 to 1.5 eV": 0.94}, "shares_at_the_fermi_level_percent": {"Ru 4d": 43, "Ta 5d": 33, "In 5s": 5, "In 5p": 5, "the rest": 14}, "states_at_the_fermi_level_per_eV_per_atom_of_its_element": {"Ru 4d": 0.078, "Ta 5d": 0.12, "In 5s": 0.018, "In 5p": 0.017}}, "structure": {"cell": {"a": 4.432, "c": 3.233}, "sites": [["Ru", "2e", 0, 0.5, 0.5], ["Ta", "1a", 0, 0, 0], ["In", "1c", 0.5, 0.5, 0]], "relaxed_in": "r²SCAN", "starting_structure": "a calculated one from the Open Quantum Materials Database"}, "ground_state": {"method": "r²SCAN", "program": "our DFT code", "energy_above_hull_meV_per_atom": 93, "magnetic_order": "none"}, "notes_on_the_results": {"notes": ["Within 1.5 eV of the Fermi level the density of states, per eV and atom and averaged over about 0.1 eV, is highest (1.87) at +1.15 eV. Within 1.5 eV of the Fermi level it is lowest (0.079) at +0.05 eV.", "The remaining notes are on the crystal's structure and ground state.", "The crystal lies 93 meV per atom above another structure of this formula, one from the Materials Project in space group Fm-3m."]}, "run_times": {"this_property": ["Our DFT code, r²SCAN single point with density of states (4 atoms, 704 k-points, 4,500-point k-mesh for the density of states): 41 s on 4 vCPUs (Intel Xeon)."]}}